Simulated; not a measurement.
{"formula": "CaAl3", "space_group": "Pmmn", "property": "relaxed structure and formation energy", "method": {"name": "r²SCAN", "program": "dft", "known_error": "On alloys and other crystals with few anions or none in our tests, it missed measured formation enthalpies by 0.05 eV per atom and volumes by 1.5% on average. Its competing phases and elements may have used any of our builds. Put on one zero, their energies agreed within 0.13 meV per atom in nine of ten, but about one magnetic run in fifty ended in another state."}, "notes": ["A learned potential took the relaxation's first steps, and DFT finished it. No distortion of lower symmetry was looked for, except any that an order of spins or orbitals brings, so the crystal may be unstable against one.", "The hull is built from a list of measured and predicted phases of these elements, in the same method. Most of those were relaxed by a learned potential and then loosely by DFT, which in a few left the potential's cell as it was.", "The states at the Fermi level are averaged over about 0.1 eV.", "A label such as Al1 counts that element's sites, in the structure's order.", "The formation energy is relative to fcc Ca and fcc Al."], "values": {"formation_energy_eV_per_atom": -0.216, "energy_above_hull_meV_per_atom": 56, "cohesive_energy_eV_per_atom": 3.43, "band_gap_eV": 0.0, "states_at_fermi_level_per_eV_per_atom": 0.36, "unenhanced_sommerfeld_coefficient_mJ_per_K2_per_mol_of_atoms": 0.85, "density_g_per_cm3": 2.35, "volume_Å3_per_atom": 21.34, "magnetic_order": "none", "dimensions_of_bonding": 3, "is_polar": false, "nearest_neighbours_Å": {"Al–Al": 2.73, "Ca–Al": 3.2}, "neighbours": {"Ca": "10 Al at 3.20 to 3.36 Å and 4 Ca at 3.83 Å", "Al1": "6 Al (4 at 2.73 and 2 at 2.74 Å) and 4 Ca (2 at 3.20 and 2 at 3.25 Å)", "Al2": "7 Al at 2.73 to 3.03 Å and 3 Ca (2 at 3.23 and 1 at 3.36 Å)"}, "lowest_mixture_of_other_formulas": [{"formula": "CaAl2", "space_group": "Fd-3m", "share_of_atoms": 0.75, "formation_energy_eV_per_atom": -0.363, "structure_is_from": "the Materials Project"}, {"formula": "Al", "share_of_atoms": 0.25}], "energy_above_that_mixture_meV_per_atom": 56}, "structure": {"origin_choice": 2, "cell": {"a": 4.388, "b": 5.867, "c": 6.632}, "sites": [["Ca", "2a", 0.25, 0.25, 0.0837], ["Al", "2b", 0.25, 0.75, 0.2773], ["Al", "4e", 0.25, 0.508, 0.6307]], "relaxed_in": "r²SCAN", "before_relaxation": {"source": "a calculated one from the Alexandria database", "space_group": "Pmmn", "origin_choice": 2, "cell": {"a": 4.451, "b": 6.018, "c": 6.371}, "sites": [["Ca", "2a", 0.25, 0.25, 0.0973], ["Al", "2b", 0.25, 0.75, 0.2715], ["Al", "4e", 0.25, 0.5004, 0.6344]]}}, "notes_on_the_results": {"notes": ["Another structure of this formula, one from Alexandria in space group P6_3/mmc, lies 44 meV per atom below the crystal. That structure has a formation energy of −0.259 eV per atom and 20.3 Å³ per atom, and is listed with 24 atoms in its primitive cell. On its own mesh of k-points, that structure's gap is zero in r²SCAN.", "No moments survive from a start with parallel spins."]}, "run_times": {"relaxation_and_ground_state": ["The learned potential PET-MAD, first guess at the structure, which DFT may not use (8 atoms): 8 s on 4 vCPUs (AMD EPYC).", "r²SCAN single point, 4 runs (8 atoms): from 4 s (200 k-points, light settings) to 9 s (480 k-points) on 4 vCPUs, summing to 28 s.", "r²SCAN relaxation, 2 runs (8 atoms): 12 s (480 k-points, 8 steps) and 17 s (240 k-points, 11 steps) on 16 vCPUs (Intel Xeon).", "r²SCAN single point with band energies (8 atoms, 280 k-points, bands at 246 k-points): 5 s on 16 vCPUs (Intel Xeon).", "Together these used 11 vCPU-minutes."]}}